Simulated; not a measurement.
{"material": "amorphous Hf₃₈Zr₂₉La₂₁Mg₁₂ oxide", "nominal_atomic_percent": {"Hf": 13.69, "La": 7.57, "Mg": 4.32, "O": 63.96, "Zr": 10.45}, "how_its_cells_were_made": "The learned potential PET-MAD-S 1.6 cooled 6 melts of about 101 atoms (starting temperature 4200 to 4500 K) at 93 to 290 K/ps, with its pressure corrected to DFT's, to 45% of their starting temperature, and then to 300 K in a few ps. VASP, in r²SCAN+rVV10 without spin, then relaxed each glass's atoms and volume at 0 K. Springs kept the hot anions from pairing. So fast a quench leaves more disorder than a real glass has, and the composition may really crystallise or unmix.", "cell": "Number 5 of 6. One cell's values scatter about the glass's.", "atoms_in_the_cell": {"Hf": 14, "La": 8, "Mg": 4, "O": 64, "Zr": 10}, "structure": {"method": "A learned potential's quench, last relaxed in r²SCAN+rVV10 by our DFT code.", "cubic_cell_side_angstrom": 10.971, "positions_angstrom": {"Hf": [[1.03, 6.11, 2.14], [0.1, 8.68, 4.75], [1.39, 2.96, 4.32], [1.29, 8.46, 8.22], [6.35, 8.83, 1.32], [4.69, 1.09, 1.57], [5.34, 10.97, 4.6], [6.43, 7.12, 8.91], [9.31, 6.84, 7.73], [5.07, 3.27, 6.41], [9.67, 3.19, 2.27], [7.64, 4.38, 8.89], [3.87, 5.24, 4.11], [0.4, 0.12, 9.88]], "La": [[0.34, 5.3, 10.07], [2.65, 0.1, 6.68], [7.07, 8.06, 5.33], [8.79, 0.52, 4.24], [5.12, 10.02, 9.08], [8.26, 4.44, 5.43], [7.84, 1.12, 10.64], [4.32, 6.03, 0.44]], "Mg": [[0.3, 5.66, 5.01], [10.0, 10.36, 1.59], [8.23, 6.34, 2.22], [2.26, 8.87, 0.53]], "O": [[8.46, 3.26, 10.2], [9.9, 6.8, 1.05], [1.67, 6.95, 0.45], [8.08, 4.4, 1.89], [0.93, 1.97, 10.66], [8.25, 2.75, 3.79], [5.88, 4.06, 4.7], [9.12, 1.25, 1.69], [3.71, 3.42, 7.92], [8.37, 9.08, 1.6], [4.13, 8.55, 1.29], [6.46, 6.88, 1.43], [1.8, 9.61, 9.78], [9.54, 1.46, 6.34], [0.47, 2.04, 2.65], [10.65, 10.27, 3.43], [4.67, 1.33, 5.93], [5.97, 5.27, 9.56], [8.41, 6.31, 9.61], [0.7, 3.75, 6.09], [1.2, 3.84, 8.55], [1.25, 1.33, 8.17], [2.59, 4.27, 10.8], [1.9, 9.1, 3.6], [4.75, 7.66, 9.79], [9.73, 1.16, 8.93], [7.13, 8.56, 10.28], [3.78, 0.82, 8.67], [4.81, 4.58, 2.39], [4.13, 9.46, 5.33], [4.74, 7.08, 4.6], [5.71, 10.7, 0.45], [4.35, 5.42, 6.53], [5.59, 7.97, 7.24], [9.57, 4.47, 7.86], [8.02, 6.34, 4.19], [0.09, 7.04, 3.58], [2.22, 6.05, 5.33], [10.67, 7.46, 9.19], [5.91, 1.41, 3.27], [1.09, 10.52, 1.11], [9.81, 10.03, 10.62], [3.27, 9.03, 7.83], [10.5, 4.17, 3.91], [0.15, 4.36, 1.22], [3.83, 10.66, 2.94], [2.05, 4.41, 2.95], [3.44, 1.81, 0.21], [10.38, 6.95, 6.11], [7.04, 10.6, 5.54], [9.43, 9.55, 5.61], [7.29, 0.01, 8.58], [2.94, 1.93, 2.7], [2.15, 6.57, 7.96], [3.18, 3.55, 5.21], [10.84, 9.96, 8.08], [6.84, 3.32, 7.33], [1.46, 1.02, 4.87], [2.99, 6.65, 2.74], [1.45, 8.82, 6.2], [5.99, 9.24, 3.32], [6.09, 2.42, 0.96], [7.51, 6.04, 7.19], [8.3, 8.51, 7.8]], "Zr": [[1.69, 0.11, 2.98], [3.84, 8.5, 3.32], [1.92, 2.95, 1.24], [9.09, 8.08, 10.74], [6.46, 3.43, 2.66], [2.7, 2.39, 9.35], [10.59, 2.58, 7.7], [2.38, 4.75, 7.02], [3.74, 7.53, 6.49], [8.92, 10.59, 7.49]]}}, "density": {"method": "The volume that VASP's r²SCAN+rVV10 gave after the learned potential's quench.", "known_error": "It was 4% from the measured density (root mean square) in 45 oxide glasses and dense films.", "g_per_cm3": 7.1}, "thermal_conductivity": {"method": "Calculated by the harmonic theory of Allen and Feldman, in r²SCAN+rVV10 without spin, by our plane-wave PAW DFT code. That relaxed the cell's atoms again at its volume, to 0.003 eV/Å, and found its force constants by perturbation theory, at 500 eV and Γ. They were interpolated to 4×4×4 wavevectors, with the long-ranged forces of the Born charges. A mode's diffusivity sums its couplings to the others by the heat flux, and we gave that sum's delta function a Gaussian's standard deviation of 1.1 meV, which is four spacings of the lower half of the modes. The modes have Bose–Einstein statistics, and the structure is frozen at every temperature. Anharmonicity, the long free paths of sound waves, any electrons' heat and a film's interfaces are left out.", "known_error": "It usually reads low, and it failed its check on films. For about 55 bulk oxide glasses at room temperature, it gave a median 0.8 of the measured value, and 0.65 to 1.1 for eight in ten. About a quarter of those were measured as diffusivities, which we multiplied by our own heat capacities. For 19 oxide and nitride films the median was 0.8 too, but that range was 0.5 to 1.6, and it predicted the changes between one laboratory's films no better than assuming none. In–Zn and In–Ga–Zn oxides read 0.45 to 0.75, and no oxide of Hf or Zr could be checked. Other temperatures are nearly unchecked, and the cold values can be much lower still, as Si₃N₄'s was at 100 K.", "at_300_k_w_per_m_k": 0.827, "along_x_y_and_z_at_300_k_w_per_m_k": [0.784, 0.854, 0.841], "by_temperature_w_per_m_k": {"100 K": 0.403, "150 K": 0.565, "200 K": 0.684, "250 K": 0.768, "300 K": 0.827, "400 K": 0.898, "500 K": 0.937, "600 K": 0.96}}, "dielectric_response": {"method": "Perturbation theory in r²SCAN+rVV10 by our DFT code, on a shifted 2×2×2 mesh, with the ions' part from the harmonic modes at Γ. One soft mode can dominate that part in a cell.", "known_error": "These weren't themselves checked against measurements. In 356 oxide cells both constants were a median 2% above those of a method in VASP, whose static constant erred by about 25% against measured oxides. That one was 1.6 to 1.8 times too high for five of nine films with much La or Zr, and only 0.4 to 0.6 of the four highest measured constants, those of Nb₂O₅, SrTa₂O₆, LaLuO₃ and a bismuth borate.", "electronic_dielectric_constant": 4.31, "static_dielectric_constant": 21.3, "mean_born_charges_e": {"Hf": 4.79, "La": 4.26, "Mg": 2.13, "O": -2.48, "Zr": 4.89}}, "notes_on_the_results": {"remarks": ["1 of the 6 melts showed Bragg peaks at first, and ended amorphous only when cooled again, faster."]}, "run_times": ["r²SCAN+rVV10 relaxation, perturbation theory with a field and Allen–Feldman sums in our DFT code (100 atoms): 672 s on 16 vCPUs (AMD EPYC)."]}